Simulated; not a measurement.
{"formula": "CaCu3Ti4O12", "space_group": "Im-3", "property": "vacancy", "of": {"defect": "Cu vacancy", "charge": 0}, "method": {"name": "r²SCAN supercell, relaxed in a fixed cell", "program": "dft", "known_error": "In 25 pure metals the vacancy's energy was 0.3 eV from the measured one on average and up to 1.1 eV off, and five vacancies other than O's in compounds with a gap were 0.2 to 1.1 eV too low; no alloy or metallic compound was checked, and of magnetic compounds only two oxides, whose O vacancies were 0.3 and 0.9 eV too high."}, "notes": ["Only the neutral defect was calculated, though in a crystal with a gap a charged one may cost less.", "The remaining notes are on the crystal's structure and ground state.", "r²SCAN can choose the wrong magnetic order, or give one to a crystal that really has none."], "caution": "The crystal's structure or ground state is in some doubt; see the notes after the results.", "values": {"formation_energy_with_its_atom_put_in_its_element_eV": null, "element_as": null, "change_of_net_moment_muB": null}, "structure": {"cell": {"a": 7.387}, "sites": [["Ca", "2a", 0, 0, 0], ["Cu", "6b", 0, 0.5, 0.5], ["Ti", "8c", 0.25, 0.25, 0.25], ["O", "24g", 0, 0.1777, 0.3032]], "relaxed_in": "r²SCAN", "starting_structure": "a measured one from the Crystallography Open Database"}, "ground_state": {"method": "r²SCAN", "program": "dft", "energy_above_hull_meV_per_atom": 11, "magnetic_order": "antiferromagnetic"}, "notes_on_the_results": {"notes": ["Its energy isn't settled. It changes the moments of atoms over 5.2 Å away by up to 0.7 μB, so the supercell has left the crystal's magnetic state. In a supercell of 80 atoms that repeats every 10.4 Å, the calculation gave 2.45 eV for the vacancy, against fcc Cu (space group Fm-3m). The cell's net moment changed by 1.00 μB. A lone vacancy's energy in this crystal may be very different, so nothing here counts as a value. A learned potential (PET-OMat) gave DFT its first guess. Three further starting structures for DFT had a new bond between two of the vacancy's anions. Those gave no clearly lower form.", "The remaining notes are on the crystal's structure and ground state.", "Without a U, the gap in r²SCAN of a compound with moments on an open d shell can be several times too narrow."]}, "run_times": {"this_property": ["The learned potential PET-OMat, relaxations of a supercell with a vacancy (79 atoms, 1 defect position): 33 s on 16 vCPUs (Intel Xeon).", "r²SCAN relaxation in a fixed cell, 5 runs (2×2×2 k-mesh, spin-polarised): from 23 s (79 atoms, 7 steps) to 70 s (79 atoms, 12 steps) on 16 vCPUs, summing to 3.9 min.", "r²SCAN single point, 2 runs (40 atoms, spin-polarised): 17 s (16 k-points) and 35 s (54 k-points) on 4 vCPUs.", "r²SCAN single point, 4 runs (79 atoms, spin-polarised): from 31 s (2×2×2 k-mesh) to 42 s (3×3×3 k-mesh) on 16 vCPUs (Intel Xeon), summing to 2.5 min.", "Together these used 1.9 vCPU-hours.", "Its runs, timed or not, include those on the perfect crystal, but not any shared ones behind its element's energy."]}}